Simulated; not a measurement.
{"formula": "V2RhC", "space_group": "P6_3/mmc", "property": "relaxed structure and formation energy", "method": {"name": "r²SCAN", "program": "dft", "known_error": "On alloys and other crystals with few anions or none in our tests, it missed measured formation enthalpies by 0.05 eV per atom and volumes by 1.5% on average. Its competing phases and elements may have used any of our builds. Put on one zero, their energies agreed within 0.13 meV per atom in nine of ten, but about one magnetic run in fifty ended in another state."}, "notes": ["A learned potential took the relaxation's first steps, and DFT finished it. No distortion of lower symmetry was looked for, except any that an order of spins or orbitals brings, so the crystal may be unstable against one.", "The hull is built from a list of measured and predicted phases of these elements, in the same method. Most of those were relaxed by a learned potential and then loosely by DFT, which in a few left the potential's cell as it was.", "In our tests the cohesive energies of 22 transition metals missed by 0.4 eV per atom on average, and a compound carries its elements' errors in proportion.", "The states at the Fermi level are averaged over about 0.1 eV.", "The formation energy is relative to bcc V, fcc Rh and graphite."], "structure": {"cell": {"a": 2.854, "c": 12.879}, "sites": [["V", "4f", "1/3", "2/3", 0.5881], ["Rh", "2c", "1/3", "2/3", 0.25], ["C", "2a", 0, 0, 0]], "relaxed_in": "r²SCAN", "before_relaxation": {"source": "a calculated one, made by putting other elements into a structure from the Materials Project or the Crystallography Open Database and relaxing it with the learned potential PET-OMat", "space_group": "P6_3/mmc", "cell": {"a": 2.881, "c": 12.913}, "sites": [["V", "4f", "1/3", "2/3", 0.5874], ["Rh", "2c", "1/3", "2/3", 0.25], ["C", "2a", 0, 0, 0]]}}, "values": {"formation_energy_eV_per_atom": -0.547, "energy_above_hull_meV_per_atom": 14, "cohesive_energy_eV_per_atom": 6.15, "band_gap_eV": 0.0, "states_at_fermi_level_per_eV_per_atom": 0.77, "unenhanced_sommerfeld_coefficient_mJ_per_K2_per_mol_of_atoms": 1.81, "density_g_per_cm3": 7.92, "volume_Å3_per_atom": 11.36, "magnetic_order": "none", "dimensions_of_bonding": 3, "is_polar": false, "nearest_neighbours_Å": {"V–C": 2.0, "V–Rh": 2.66}, "neighbours": {"V": "3 C at 2.00 Å, 3 Rh at 2.66 Å and 9 V (3 at 2.80 and 6 at 2.85 Å)", "Rh": "6 V at 2.66 Å and 6 Rh at 2.85 Å [anticuboctahedron]", "C": "6 V at 2.00 Å [CV₆ octahedron]"}, "lowest_mixture_of_other_formulas": [{"formula": "V6C5", "space_group": "P3_112", "share_of_atoms": 0.55, "formation_energy_eV_per_atom": -0.662, "structure_is_from": "the Materials Project"}, {"formula": "VRh", "space_group": "Cmmm", "share_of_atoms": 0.35, "formation_energy_eV_per_atom": -0.442, "structure_is_from": "the Materials Project"}, {"formula": "VRh3", "space_group": "P6_3/mmc", "share_of_atoms": 0.1, "formation_energy_eV_per_atom": -0.424, "structure_is_from": "the Materials Project"}], "energy_above_that_mixture_meV_per_atom": 14}, "notes_on_the_results": {"notes": ["Through its 3 C, V shares edges with 3 V, and corners with 9 V (V–C–V 91 to 180°). That count leaves out Rh.", "The VRh₃ in the mixture lies 9 meV per atom below a measured form, which is in space group Pm-3m (COD 1523066).", "Another structure of this formula, one from Alexandria in space group R-3m, lies 12 meV per atom above the crystal.", "No lower state came from starting with parallel or opposed spins."]}, "run_times": {"relaxation_and_ground_state": ["The learned potential PET-OMat, first guess at the structure, which DFT may not use (8 atoms): 10 s on 4 vCPUs (Intel Xeon).", "r²SCAN single point, 12 runs: from 6 s (8 atoms, 432 k-points, spin-polarised, light settings) to 66 s (32 atoms, 108 k-points, spin-polarised, light settings) on 4 vCPUs, summing to 3.1 min.", "r²SCAN single point, 3 runs (16 atoms, 216 k-points, spin-polarised, light settings): 11 to 41 s each on 16 vCPUs, summing to 63 s.", "r²SCAN relaxation, 2 runs (8 atoms): 6 s (507 k-points, 5 steps) and 10 s (1,156 k-points, 6 steps) on 4 vCPUs (AMD EPYC 9R45).", "r²SCAN single point with band energies (8 atoms, 588 k-points, bands at 192 k-points): 45 s on 4 vCPUs (Intel Xeon).", "Together these used 34 vCPU-minutes."]}}